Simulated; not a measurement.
{"formula": "Ba2CuO2Se", "space_group": "P4/mmm", "property": "lattice thermal conductivity", "of": {"temperature_K": 300}, "method": {"name": "the phonons' Boltzmann equation with three-phonon, four-phonon and isotope scattering but none by electrons or spins, and wave-like tunnelling between branches, on forces from r²SCAN", "program": "The DFT code, phono3py 4.13 and FourPhonon 1.3, with our own scripts for the force constants", "known_error": "In our test on six metals, against the lattice's part in published calculations that have the electrons' scattering, three came within 15% and three were about 2 to 4 times too high, and four carbides and nitrides that we checked for their high values were 4 to 9 times too high."}, "notes": ["The crystal is taken as perfectly ordered, and any mixing of its elements on one kind of site, as in a solid solution, would usually lower the conductivity, and greatly if their masses differ widely.", "The conductivity is a mean over directions, for the perfect lattice as it is at 0 K, whether or not that survives to this temperature.", "The force constants were fitted to the forces in 54 randomly displaced supercells, without the long-range forces of Born charges, which need a gap.", "The forces are those of the antiferromagnetic state that was calculated, at 0 K. Heat that the spins carry is left out, and so is their scattering of phonons. That scattering would lower the lattice's part, above all where the spins are disordered.", "In r²SCAN the crystal has no gap, or one of under 0.1 eV. Heat that electrons carry, which is most of a good metal's, is left out, and so is their scattering of phonons. In our test, InAs, InSb and black phosphorus, whose calculated gaps are under 0.1 eV, came within 13% of their measured conductivities. Cu, TiC and θ-TaN came within 15% of the lattice's part in published calculations that have that scattering, but W was 4 times as high. Al was about 2 to 3.5 times as high as published even without it. TiN, HfN, TaC and NbC, which were checked for their high values, were 4 to 9 times as high as published lattice parts.", "The strongest bonds set the cubic forces' share, which says little of a loosely held atom.", "The carriers' medians are weighted by the heat that each mode carries, and that of the free path needn't be the product of the other two. These medians follow whichever modes still carry the heat, so more scattering can raise them.", "Branches are counted from the lowest at each wavevector.", "The phonons' mesh has 2,025 wavevectors, and a listed mode's share of the heat is that of all its equivalent wavevectors together. The modes nearest Γ also stand for the longer waves that the mesh misses, so their shares, and those of the lowest frequencies, depend on the mesh.", "Tunnelling between branches is in the conductivity, and is left out of the shares of the heat and of the medians.", "The heat capacity and the diffusivity too are the vibrations' alone.", "The supercells' electrons are smeared by 0.2 eV, which weakens any anomaly that comes from the Fermi surface.", "Wavevectors q are in the reciprocal axes of the conventional cell.", "The remaining notes are on the crystal's structure and ground state.", "r²SCAN binds monovalent Cu in oxides too weakly against divalent Cu and the metal, by about 0.1 eV for each Cu atom in our test against measurement. So it makes Cu₂O unstable against CuO and Cu, though the real one is stable.", "Without a U, r²SCAN can turn an insulating oxide or halide with moments into a metal."], "caution": "The crystal's structure or ground state is in some doubt; see the notes after the results.", "values": {"conductivity_W_per_m_K": 4.1, "conductivity_by_axis_W_per_m_K": {"a": 4.9, "b": 4.9, "c": 2.6}, "isotopically_pure_conductivity_W_per_m_K": 4.2, "conductivity_in_100_nm_grains_W_per_m_K": 3.2, "conductivity_by_axis_within_one_100_nm_grain_W_per_m_K": {"a": 4.0, "b": 4.0, "c": 1.7}, "frequency_below_which_heat_is_carried_in_100_nm_grains_cm-1": {"50%": 79, "90%": 240}, "percent_of_heat_by_the_lowest_three_branches_in_100_nm_grains": 54, "lattice_thermal_diffusivity_mm2_per_s": 2.2, "isochoric_heat_capacity_MJ_per_m3_K": 1.89, "heat_carriers": {"median_free_path_nm": 15, "median_speed_km_per_s": 2.2, "median_lifetime_ps": 7.2, "percent_of_heat_capacity_that_carries_half_the_heat": 3.7}, "frequency_below_which_heat_is_carried_cm-1": {"50%": 70, "90%": 196}, "percent_of_heat_by_frequency_cm-1": {"0 to 50": 32, "50 to 100": 42, "100 to 150": 12, "150 to 200": 4, "200 to 250": 2, "250 to 300": 3, "over 300": 4}, "percent_of_heat_by_branch": {"1": 22, "2": 20, "3": 21, "4": 6, "5": 9, "6": 2, "7 to 18": 21}, "modes_that_carry_the_most_heat": [{"branch": 3, "at": "q = (0, 0, 1/9)", "equivalent_wavevectors": 2, "frequency_cm-1": 20, "speed_km_per_s": 3.9, "lifetime_ps": 160, "percent_of_heat": 3.5}, {"branch": 2, "at": "q = (1/15, 0, 0)", "equivalent_wavevectors": 4, "frequency_cm-1": 17, "speed_km_per_s": 2.9, "lifetime_ps": 79, "percent_of_heat": 2.2}, {"branch": 3, "at": "q = (1/15, 0, 0)", "equivalent_wavevectors": 4, "frequency_cm-1": 26, "speed_km_per_s": 4.6, "lifetime_ps": 30, "percent_of_heat": 2.1}, {"branch": 1, "at": "q = (1/15, 0, 1/9)", "equivalent_wavevectors": 8, "frequency_cm-1": 18, "speed_km_per_s": 2.4, "lifetime_ps": 62, "percent_of_heat": 1.9}, {"branch": 2, "at": "q = (1/15, 0, 1/9)", "equivalent_wavevectors": 8, "frequency_cm-1": 20, "speed_km_per_s": 2.7, "lifetime_ps": 35, "percent_of_heat": 1.4}, {"branch": 3, "at": "q = (1/15, 1/15, 1/9)", "equivalent_wavevectors": 8, "frequency_cm-1": 42, "speed_km_per_s": 4.4, "lifetime_ps": 13, "percent_of_heat": 1.2}, {"branch": 3, "at": "q = (1/15, 0, 1/9)", "equivalent_wavevectors": 8, "frequency_cm-1": 31, "speed_km_per_s": 4.2, "lifetime_ps": 13, "percent_of_heat": 1.2}, {"branch": 3, "at": "q = (2/15, 1/15, 1/9)", "equivalent_wavevectors": 16, "frequency_cm-1": 60, "speed_km_per_s": 4.1, "lifetime_ps": 8.3, "percent_of_heat": 1.1}], "heat_capacity_weighted_anharmonic_linewidth_percent_of_frequency": 2.8, "cubic_forces_at_classical_thermal_displacements_percent_of_harmonic": 18, "four_phonon_percent_of_heat_carrying_phonons_scattering": 7, "tunnelling_percent_of_conductivity": 3}, "structure": {"cell": {"a": 4.022, "c": 7.464}, "sites": [["Ba", "2g", 0, 0, 0.2479], ["Cu", "1c", 0.5, 0.5, 0], ["O", "2f", 0, 0.5, 0], ["Se", "1d", 0.5, 0.5, 0.5]], "relaxed_in": "r²SCAN", "starting_structure": "a calculated one from the Materials Project"}, "ground_state": {"method": "r²SCAN", "program": "dft", "energy_above_hull_meV_per_atom": 18, "magnetic_order": "antiferromagnetic"}, "notes_on_the_results": {"notes": ["The conductivity would be 9% higher without four-phonon scattering, and 2% lower in the relaxation-time approximation.", "Our own correction for the longest sound waves, which phono3py's mesh samples poorly, gives 7% of the conductivity.", "The grains' walls are taken to scatter every phonon. The conductivity in grains includes 0.11 W/(m K) of tunnelling, which was calculated again with the walls' scattering added to the modes' widths. The values by axis within one grain include tunnelling.", "By the fitted force constants, the lowest optical mode at Γ is 82 cm⁻¹, moving the atoms mostly perpendicular to c, with 100% of its kinetic energy on Ba; and the lowest mode of the waves that double the cell, at Z, is 42 cm⁻¹, moving the atoms mostly perpendicular to c, with 72% of its kinetic energy on Ba and 19% on Cu. A mode can be low because its atoms are heavy, so these shares needn't show which atom is held most loosely.", "A separate calculation of its harmonic spectrum, by frozen waves, found no imaginary mode at its own wavevectors.", "The remaining notes are on the crystal's structure and ground state.", "Only some starts reach its moments, and DFT often gives such a metal moments that the real one lacks, so this one's may not be real."]}, "run_times": {"this_property": ["Drawing of randomly displaced supercells: 1 s on 4 vCPUs (AMD EPYC).", "r²SCAN single point, 58 runs (spin-polarised): from 31 s (36 atoms, 3×3×3 k-mesh) to 3.7 min (60 atoms, 48 k-points) on 16 vCPUs, summing to 75 min.", "phono3py and FourPhonon, phonon Boltzmann transport with three-phonon scattering and randomly sampled four-phonon processes, after a fit of force constants to given forces (6 atoms, 2,025 three-phonon q-points): 3.0 min on 16 vCPUs (Intel Xeon).", "Together these used 21 vCPU-hours."]}}